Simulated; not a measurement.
{"formula": "MgCdS2", "space_group": "C2/m", "property": "band gap", "method": {"name": "HSE06, without phonons or spin–orbit coupling, but for the values that name the coupling", "program": "dft", "known_error": "In our tests on 150 semiconductors to which it gave 1 to 4 eV, HSE06 missed the measured gap by 0.3 eV on average, and was up to about 1 eV too narrow in ionic ones."}, "notes": ["Coordinates of k are in the reciprocal axes of the conventional cell."], "caution": "The crystal's structure or ground state is in some doubt; see the notes after the results.", "structure": {"cell": {"a": 12.523, "b": 3.773, "c": 6.55, "beta": 100.03}, "sites": [["Mg", "4i", 0.1222, 0, 0.3748], ["Cd", "4i", 0.3718, 0, 0.1247], ["S", "2a", 0, 0, 0], ["S", "2d", 0, 0.5, 0.5], ["S", "4i", 0.254, 0, 0.7371]], "relaxed_in": "r²SCAN", "starting_structure": "a calculated one from the Alexandria database"}, "values": {"band_gap_eV": 1.98, "gap_type": "indirect", "valence_top_at": "zone-boundary point k = (1, 0, −0.5)", "conduction_bottom_at": "zone-boundary point k = (0.5, 0.5, −0.5)", "least_direct_gap_eV": 2.25, "least_direct_gap_at": "zone-boundary point k = (1, 0, 0)", "band_gap_with_spin_orbit_eV": 1.98}, "ground_state": {"method": "r²SCAN", "program": "dft", "energy_above_hull_meV_per_atom": 61, "band_gap_eV": 1.51, "magnetic_order": "none"}, "notes_on_the_results": {"notes": ["Spin–orbit coupling doesn't change the gap in r²SCAN on this structure, and so is taken not to change HSE06's.", "The remaining notes are on the crystal's structure and ground state.", "Another structure of this formula, one built by analogy in space group P-4m2, lies 43 meV per atom below the crystal."]}, "run_times": {"this_property": ["HSE06 single point with band energies (8 atoms, 72 k-points, bands at 4 k-points): 25 s on 16 vCPUs (Intel Xeon).", "r²SCAN+SOC single point with band energies (8 atoms, 72 k-points, with a search for the band edges over many further k-points): 10 s on 16 vCPUs (Intel Xeon).", "Together these used 9.3 vCPU-minutes.", "Of these, the runs added for a study of the band edges with spin–orbit coupling (methods run: r²SCAN+SOC) used 2.7 vCPU-minutes.", "A calculation may also rest on runs that weren't added for it."]}}